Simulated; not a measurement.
{"formula": "Mn2In2O7", "space_group": "Fd-3m", "property": "band gap and magnetic moments under pressure", "method": {"name": "r²SCAN+U (U = 1.7 eV on Mn), from cells of slightly less and more volume with the shape and atoms relaxed, at 0 K", "program": "dft", "known_error": "In our tests of r²SCAN on nine mostly stiff crystals without moments, the gap's dE/d ln V was on average 1.0 eV from the measured one and its dE/dP 7 meV per GPa, though a soft crystal's error per GPa can be many times that, and those tests say nothing of a magnet's slopes."}, "notes": ["The remaining notes are on the crystal's structure and ground state.", "In our tests on oxides, the gap in r²SCAN with a U missed measured ones by 0.5 eV on average, and was about as often too wide as too narrow.", "r²SCAN+U can choose the wrong magnetic order, or give one to a crystal that really has none."], "structure": {"origin_choice": 2, "cell": {"a": 9.734}, "sites": [["Mn", "16c", 0, 0, 0], ["In", "16d", 0.5, 0.5, 0.5], ["O", "8b", 0.375, 0.375, 0.375], ["O", "48f", 0.3309, 0.125, 0.125]], "relaxed_in": "r²SCAN+U (U = 1.7 eV on Mn)", "starting_structure": "a calculated one from the Materials Project"}, "values": {"gap_slope_with_pressure_meV_per_GPa": 12.5, "gap_slope_with_log_volume_eV": -2.75, "least_direct_gap_slope_with_log_volume_eV": -5.17, "log_moment_slope_with_log_volume": 0.62, "hydrostatic_bulk_modulus_GPa": 219}, "measured": ["Measured: bulk modulus 240 GPa (powder, high-pressure X-ray diffraction)."], "ground_state": {"method": "r²SCAN+U", "program": "dft", "energy_above_hull_meV_per_atom": 0, "band_gap_eV": 1.78, "magnetic_order": "ferromagnetic"}, "notes_on_the_results": {"notes": ["With 2% less and more volume (steps of 0.02 in ln V), and the shape and atoms relaxed, in the same magnetic order, the pressure changes by +4.58 and −4.17 GPa, which is a bulk modulus of 219 GPa.", "The r²SCAN+U gap changes by +51 meV when squeezed and by −58 meV when stretched, so dE/d ln V is −2.75 eV and dE/dP is 12.5 meV per GPa.", "The least direct gap changes by +104 meV when squeezed and by −103 meV when stretched, so its dE/d ln V is −5.17 eV and its dE/dP is 23.6 meV per GPa.", "The integral of the spin density's size, which is 0.63 μB per atom, changes by −1.18% when squeezed and by +1.30% when stretched, so d ln m/d ln V is 0.62. The net moment doesn't change.", "The remaining notes are on the crystal's structure and ground state.", "The gap depends on the magnetic order: on the k-points of the final runs in r²SCAN+U, an order with opposed spins at +12.9 meV per Mn has a gap about 0.4 eV wider than the given order's."]}, "run_times": {"this_property": ["r²SCAN+U relaxation in a fixed cell, 3 runs (22 atoms, 6×6×6 k-mesh, spin-polarised): from 11 s (1 step) to 15 s (3 steps) on 16 vCPUs (AMD EPYC), summing to 37 s.", "r²SCAN+U single point with band energies, 3 runs (22 atoms, 6×6×6 k-mesh, bands at 22 k-points, spin-polarised): 8 to 11 s each on 16 vCPUs (AMD EPYC), summing to 27 s.", "Together these used 17 vCPU-minutes."]}}